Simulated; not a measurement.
{"formula": "Al4SnSe7", "space_group": "Pc", "property": "point defect", "of": {"defect": "interstitial H"}, "method": {"name": "HSE06 supercell at one k-point, with the atoms held where r²SCAN+rVV10 left them after a search in PBEsol, and corrected for its size", "program": "VASP 6.6.1, with our DFT code for the band gap and the permittivities, and pydefect 0.10.1 for the correction", "known_error": "Hydrogen's levels were 0.09 eV from measured ones on average in eight semiconductors, though in wide gaps it came out deep where a shallow state is also seen."}, "notes": ["Charges from +1 to −1 were calculated, in a supercell of 48 atoms whose images lie 10.1 Å apart. There, at one mean-value k-point, away from Γ, VASP relaxed eleven defect structures with PBEsol, and then, with r²SCAN+rVV10, the best at each charge that the defect held. A relaxation stops, often at its first step in the second functional, once it is predicted to gain under 4 meV more in the first or 8 meV in the second, and that gain is counted. One that runs out of steps may have up to 50 meV left. The size correction (after Kumagai and Oba) uses a static permittivity of 7.3 to 19.4 by axis.", "Only its likeliest places were calculated, so a lower one may have been missed. Only the nearest neighbours are listed, so longer bonds may be left out.", "The remaining notes are on the crystal's structure and ground state.", "The gap in r²SCAN+rVV10 is typically 20 to 30% too narrow, by our tests."], "caution": "Some of these results are doubtful; see the notes after them.", "values": {"host_band_gap_eV": 3.21, "stable_charges": [1, -1], "transition_levels": [{"charges": "+1/-1", "above_valence_band_eV": 1.73, "below_conduction_band_eV": 1.48}]}, "structure": {"cell": {"a": 7.597, "b": 6.685, "c": 13.022, "beta": 106.45}, "sites": [["Al", "2a", 0, 0.0598, 0], ["Al", "2a", 0.2489, 0.4235, 0.5067], ["Al", "2a", 0.3708, 0.2467, 0.2404], ["Al", "2a", 0.5041, 0.0722, 0.0025], ["Sn", "2a", 0.8457, 0.3657, 0.1917], ["Se", "2a", 0.0914, 0.0582, 0.1922], ["Se", "2a", 0.2144, 0.2437, 0.9266], ["Se", "2a", 0.3669, 0.4165, 0.693], ["Se", "2a", 0.4807, 0.2654, 0.4364], ["Se", "2a", 0.6058, 0.053, 0.1946], ["Se", "2a", 0.7304, 0.2618, 0.9534], ["Se", "2a", 0.958, 0.2732, 0.4354]], "relaxed_in": "r²SCAN+rVV10", "starting_structure": "a guess, made by putting other elements into another crystal's structure, and relaxing or resizing it with learned potentials"}, "ground_state": {"method": "r²SCAN+rVV10", "program": "our DFT code", "energy_above_hull_meV_per_atom": 0, "magnetic_order": "none"}, "notes_on_the_results": {"notes": ["VASP then ran HSE06 on four of the defect's structures and on the perfect cell, with the atoms held. Those are the states that were stable in r²SCAN or might become so, and the hybrid hasn't tested any other charge. The valence-band top is the perfect cell's highest level, moved by r²SCAN's step from its k-point to the true top, and the gap of 3.2 eV is HSE06's by our DFT code. These values leave out spin–orbit coupling, which narrows the ground state's gap by 0.07 eV.", "As the Fermi level rises through the gap, the defect's charge goes from +1 to −1. (+1/−1) lies 1.73 eV above the valence-band top and 1.48 eV below the conduction-band bottom. It takes more than one electron at once (negative U), and there the charge 0 lies 0.59 eV higher.", "Counting from the valence-band top, the study from r²SCAN+rVV10's energies, in the same gap, has (+1/−1) at 1.62 eV.", "At a charge of +1, it has 1 Se at 1.49 Å. At a charge of −1, it has 2 Al at 1.83 to 2.11 Å and 1 Sn at 2.06 Å, and one Sn atom has moved 0.8 Å towards it.", "HSE06 often makes so wide a gap too narrow, by a few tenths of an eV or, in the widest, by over 2 eV, so levels may lie further from one edge or both than is given, and one just inside the true gap may be missed."]}, "run_times": {"this_property": ["Our DFT code, r²SCAN single point (24 atoms, 18 k-points): 26 s on 4 vCPUs (AMD EPYC).", "Our DFT code, r²SCAN single point (24 atoms, 72 k-points): 26 s on 16 vCPUs (AMD EPYC).", "Our DFT code, r²SCAN single point with band energies, 5 runs (24 atoms): from 15 s (18 k-points, bands at 8 k-points) to 51 s (18 k-points, bands at 69 k-points) on 16 vCPUs (AMD EPYC), summing to 2.4 min.", "Our DFT code, HSE06 single point with band energies (24 atoms, 18 k-points, bands at 5 k-points): 4.8 min on 32 vCPUs (AMD EPYC).", "Our DFT code, r²SCAN DFPT Γ-point phonons, permittivity and Born charges with their ground state (24 atoms, 18 k-points, further k-points of its own for the field's response): 2.7 min on 16 vCPUs (AMD EPYC).", "Our DFT code, r²SCAN DFPT Γ-point phonons with their ground state (24 atoms, 60 k-points): 3.5 min on 16 vCPUs (AMD EPYC).", "pydefect, finite-size charge corrections, 20 runs: 2 to 4 s each on 4 vCPUs, summing to 47 s.", "Its runs, timed or not, include those on the perfect crystal, and the semilocal search for the defect's structures."]}}